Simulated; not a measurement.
{"formula": "Y6BiSe4", "space_group": "Cmcm", "property": "orbital make-up of the electronic states", "method": {"name": "r²SCAN+rVV10, with Löwdin's projections of the states", "program": "our DFT code", "known_error": "In our tests on 61 crystals, our DFT code and VASP agreed within 0.05 eV on a centre and 1 point on a share nine times in ten, but another choice of orbitals often changes a share by 10 to 60% of itself, and typically moves a centre by 0.1 eV, or by 0.3 for an early metal's d and 0.7 for a metal's p."}, "notes": ["Our DFT code projects the states on free atoms' orbitals, made orthogonal by Löwdin's method, and our own script averages over energy, so counts and shares are approximate.", "A shell's centre is the mean energy of the middle 80% of its filled states, over all its element's atoms, and its marks are the means around their 10% and 90% points. Its count includes its share of the bonds, so a formally empty shell has one too.", "Energies are from the Fermi level, and states are counted down to −17 eV. A shell may have gaps between its marks, so its centre is a mean and needn't be a level. Weight in a distant band can pull a mark far out, and the centre too.", "Densities of states are of both spins, and are converged to about 5%, except beside narrow peaks and in dips. Those at the Fermi level are averaged over about 0.1 eV, so beside a steep edge they take in its tail.", "The rest of the states lies in shells that aren't named, such as most elements' outer s, or in no orbital, as between the atoms. Most metals' empty p shells aren't projected on, so their neighbours' counts and shares take in part of that weight.", "The d shell of Y is wide enough to take in part of the neighbours' states, so its weight in the filled states and at the Fermi level can be too high.", "These states are calculated without spin–orbit coupling, which would split Bi 6p and Se 4p."], "values": {"filled_shells": {"Y 4d": {"electrons_per_atom": 2.2, "centre_eV": null, "lower_mark_eV": null, "upper_mark_eV": -0.2}, "Bi 6s": {"electrons_per_atom": 1.6, "centre_eV": -11.51, "lower_mark_eV": -11.7, "upper_mark_eV": -10.9}, "Bi 6p": {"electrons_per_atom": 3.7, "centre_eV": -3.11, "lower_mark_eV": -4.2, "upper_mark_eV": -2.0}, "Se 4p": {"electrons_per_atom": 4.6, "centre_eV": -5.06, "lower_mark_eV": -6.2, "upper_mark_eV": -4.0}}, "states_at_the_fermi_level_per_eV_per_atom": 0.55, "mean_states_per_eV_per_atom_in_ranges_from_the_fermi_level": {"−1.5 to 0 eV": 0.43, "−0.3 to 0 eV": 0.64, "0 to 0.3 eV": 0.56, "0 to 1.5 eV": 0.59}, "shares_at_the_fermi_level_percent": {"Y 4d": 84, "Se 4p": 5, "Bi 6p": 1, "the rest": 10}, "states_at_the_fermi_level_per_eV_per_atom_of_its_element": {"Y 4d": 0.86, "Bi 6s": 0.013, "Bi 6p": 0.065, "Se 4p": 0.073}}, "structure": {"cell": {"a": 4.088, "b": 13.253, "c": 20.723}, "sites": [["Y", "4a", 0, 0, 0], ["Y", "4c", 0, 0.1531, 0.25], ["Y", "8f", 0, 0.2681, 0.5951], ["Y", "8f", 0, 0.451, 0.1621], ["Bi", "4c", 0, 0.829, 0.25], ["Se", "8f", 0, 0.0877, 0.1226], ["Se", "8f", 0, 0.358, 0.0363]], "relaxed_in": "r²SCAN+rVV10", "starting_structure": "a calculated one from the Alexandria database"}, "ground_state": {"method": "r²SCAN+rVV10", "program": "our DFT code", "energy_above_hull_meV_per_atom": 4, "magnetic_order": "none"}, "notes_on_the_results": {"notes": ["Part of Y 4d lies far down, among the s bands, which pull its lower mark down to −9.2 eV, and can pull its centre too, which comes out at −2.87 eV, so neither is given as a value.", "Within 1.5 eV of the Fermi level the density of states, per eV and atom and averaged over about 0.1 eV, is highest (0.87) at the upper end of that range. Within 1.5 eV of the Fermi level it is lowest (0.11) at the lower end of that range."]}, "run_times": {"this_property": ["Our DFT code, r²SCAN+rVV10 single point with density of states (22 atoms, 243 k-points, 1,156-point k-mesh for the density of states): 4.6 min on 16 vCPUs (Intel Xeon)."]}}